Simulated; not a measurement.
{"series": "The Σ65 (740)[001] symmetric tilt boundary in fcc crystals", "what_changes": "the crystal", "about": "These values are gathered from the members' own records, and the series may have further members that aren't given here. A pair of members is compared in the methods that have both. The methods disagree on it if two put it in opposite orders, each by more than any stated margin, and it's otherwise too close to tell if one is within that margin. Signs are counted likewise. A percentage is null where the mean size is within the margin. Agreement between methods doesn't show that they're right.", "quantities": [{"quantity": "the boundary's energy, in J/m²", "methods_and_checks": ["DFT at 0 K in the DFT code, on the lowest form that a search with potentials found, but for any that was set aside. r²SCAN relaxed it, and PBEsol and RPBE are single points, scaled to their own bulk volumes. The parted faces keep the boundary's repeat, with no larger reconstruction, and may keep part of the boundary. This sort missed its lab check, of clean boundaries in metals. The median of three of our higher-energy boundaries stood for a polycrystal. The energies were measured hot, and ours are at 0 K. Works of separation are unchecked."], "members": [{"member": "Al", "r²SCAN": 0.665, "PBEsol": 0.569, "RPBE": 0.501}, {"member": "Cu", "r²SCAN": 0.958, "PBEsol": 1.005, "RPBE": 0.783}, {"member": "Ir", "r²SCAN": 1.933, "PBEsol": 2.086, "RPBE": 1.762}, {"member": "Rh", "r²SCAN": 1.596, "PBEsol": 1.762, "RPBE": 1.434}], "agreement": {"margin": 0.02, "all methods": {"on_each_member's_sign": {"agree": 4, "disagree": 0}, "on_each_pair's_order": {"agree": 6, "disagree": 0}}, "PBEsol against r²SCAN": {"on_each_member's_sign": {"agree": 4, "disagree": 0}, "on_each_pair's_order": {"agree": 6, "disagree": 0}, "mean_difference": 0.0675, "mean_absolute_difference_as_percent_of_the_mean_size": 9.0, "mean_absolute_difference_in_changes_between_members_as_percent_of_their_mean_size": 20.1}, "RPBE against r²SCAN": {"on_each_member's_sign": {"agree": 4, "disagree": 0}, "on_each_pair's_order": {"agree": 6, "disagree": 0}, "mean_difference": -0.168, "mean_absolute_difference_as_percent_of_the_mean_size": 13.0, "mean_absolute_difference_in_changes_between_members_as_percent_of_their_mean_size": 1.0}}}, {"quantity": "the work of separation, in J/m²", "methods_and_checks": ["DFT at 0 K in the DFT code, on the lowest form that a search with potentials found, but for any that was set aside. r²SCAN relaxed it, and PBEsol and RPBE are single points, scaled to their own bulk volumes. The parted faces keep the boundary's repeat, with no larger reconstruction, and may keep part of the boundary. This sort missed its lab check, of clean boundaries in metals. The median of three of our higher-energy boundaries stood for a polycrystal. The energies were measured hot, and ours are at 0 K. Works of separation are unchecked."], "members": [{"member": "Al", "r²SCAN": 1.65, "PBEsol": 1.82, "RPBE": 1.37}, {"member": "Cu", "r²SCAN": 2.89, "PBEsol": 3.04, "RPBE": 2.01}, {"member": "Ir", "r²SCAN": 4.7, "PBEsol": 5.0, "RPBE": 3.83}, {"member": "Rh", "r²SCAN": 3.95, "PBEsol": 4.3, "RPBE": 3.1}], "agreement": {"margin": 0.04, "all methods": {"on_each_member's_sign": {"agree": 4, "disagree": 0}, "on_each_pair's_order": {"agree": 6, "disagree": 0}}, "PBEsol against r²SCAN": {"on_each_member's_sign": {"agree": 4, "disagree": 0}, "on_each_pair's_order": {"agree": 6, "disagree": 0}, "mean_difference": 0.242, "mean_absolute_difference_as_percent_of_the_mean_size": 7.4, "mean_absolute_difference_in_changes_between_members_as_percent_of_their_mean_size": 7.1}, "RPBE against r²SCAN": {"on_each_member's_sign": {"agree": 4, "disagree": 0}, "on_each_pair's_order": {"agree": 6, "disagree": 0}, "mean_difference": -0.72, "mean_absolute_difference_as_percent_of_the_mean_size": 21.8, "mean_absolute_difference_in_changes_between_members_as_percent_of_their_mean_size": 17.8}}}, {"quantity": "the excess volume, in Å³/Å²", "methods_and_checks": ["DFT at 0 K in the DFT code, on the lowest form that a search with potentials found, but for any that was set aside. r²SCAN relaxed it, and PBEsol and RPBE are single points, scaled to their own bulk volumes. The parted faces keep the boundary's repeat, with no larger reconstruction, and may keep part of the boundary. This sort missed its lab check, of clean boundaries in metals. The median of three of our higher-energy boundaries stood for a polycrystal. The energies were measured hot, and ours are at 0 K. Works of separation are unchecked."], "members": [{"member": "Al", "r²SCAN": 0.47}, {"member": "Cu", "r²SCAN": 0.29}, {"member": "Ir", "r²SCAN": 0.4}, {"member": "Rh", "r²SCAN": 0.35}]}]}